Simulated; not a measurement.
{"formula": "Ca4SnBiH", "space_group": "Cmcm", "property": "relaxed structure and formation energy", "method": {"name": "r²SCAN+rVV10", "program": "our DFT code"}, "notes": ["The hull is built from a list of measured and predicted phases of these elements, in the same method. Most of those were relaxed by a learned potential and then loosely by DFT, which in a few left the potential's cell as it was.", "Without spin–orbit coupling, which lowers free atoms of Tl, Pb, Bi and Po, the cohesive energy is too high.", "A label such as Ca1 counts that element's sites, in the structure's order.", "Our list of phases has no other structure of this formula, so none was compared.", "Without spin–orbit coupling, the gap in r²SCAN+rVV10 of a compound of Pb, Bi or Po can be far wider than the real one, as it is in PbTe and Bi₂Te₃."], "caution": "Some of these results are doubtful; see the notes after them.", "values": {"formation_energy_eV_per_atom": -0.868, "energy_above_hull_meV_per_atom": 17, "cohesive_energy_eV_per_atom": 3.33, "band_gap_eV": 0.1, "gap_is_direct": false, "least_direct_gap_eV": 0.13, "density_g_per_cm3": 4.26, "volume_Å3_per_atom": 27.23, "magnetic_order": "none", "formation_energy_with_spin_orbit_eV_per_atom": -0.858, "band_gap_with_spin_orbit_eV": 0.0, "states_at_fermi_level_with_spin_orbit_per_eV_per_atom": null, "dimensions_of_bonding": 3, "is_polar": false, "nearest_neighbours_Å": {"Ca–H": 2.38, "Ca–Sn": 3.18, "Ca–Bi": 3.25}, "neighbours": {"Ca1": "3 Sn (1 at 3.18 and 2 at 3.46 Å), 2 Bi at 3.45 Å and 8 Ca (4 at 3.91, 2 at 4.04 and 2 at 4.15 Å)", "Ca2": "1 H at 2.70 Å, 3 Bi (1 at 3.25 and 2 at 3.40 Å) and 2 Sn at 3.43 Å", "Ca3": "2 H at 2.38 Å (180° apart), 2 Sn at 3.24 Å and 2 Bi at 3.31 Å", "Sn": "9 Ca at 3.18 to 3.46 Å", "Bi": "9 Ca at 3.25 to 3.45 Å", "H": "5 Ca (4 at 2.38 and 1 at 2.70 Å) [HCa₅ square pyramid]"}, "shortest_distances_of_other_pairs_Å": {"Ca–Ca": 3.34}, "lowest_mixture_of_other_formulas": [{"formula": "Ca2BiH", "space_group": "P4/nmm", "share_of_atoms": 0.571, "formation_energy_eV_per_atom": -0.964, "structure_is_by_analogy": true}, {"formula": "Ca2Sn", "space_group": "Pnma", "share_of_atoms": 0.429, "formation_energy_eV_per_atom": -0.78, "structure_is_from": "the Materials Project"}], "energy_above_that_mixture_meV_per_atom": 17}, "structure": {"cell": {"a": 6.708, "b": 17, "c": 6.685}, "sites": [["Ca", "4c", 0, 0.0669, 0.25], ["Ca", "4c", 0, 0.4229, 0.25], ["Ca", "8d", 0.25, 0.25, 0], ["Sn", "4c", 0, 0.88, 0.25], ["Bi", "4c", 0, 0.6143, 0.25], ["H", "4c", 0, 0.264, 0.25]], "relaxed_in": "r²SCAN+rVV10", "before_relaxation": {"source": "a calculated one from the Alexandria database", "space_group": "Cmcm", "cell": {"a": 6.758, "b": 17.137, "c": 6.728}, "sites": [["Ca", "4c", 0, 0.0671, 0.25], ["Ca", "4c", 0, 0.422, 0.25], ["Ca", "8d", 0.25, 0.25, 0], ["Sn", "4c", 0, 0.8801, 0.25], ["Bi", "4c", 0, 0.6136, 0.25], ["H", "4c", 0, 0.2671, 0.25]]}}, "notes_on_the_results": {"notes": ["DFT reaches this structure both by itself and after a learned potential has taken the relaxation's first steps. No distortion of lower symmetry was looked for, except any that an order of spins or orbitals brings, so the crystal may be unstable against one.", "The values with spin–orbit coupling rest on a further run, with no atom moved. All the others leave it out. In our tests on six compounds, our DFT code and VASP differed by 0.01 eV per atom on average in the coupling's effect on the formation energy. Its states at the Fermi level have no value with spin–orbit coupling, since the mesh of k-points doesn't resolve so few.", "With a gap as narrow as this crystal's, r²SCAN+rVV10 can put the wrong valley lowest, as it does in Ge.", "The formation energy is relative to fcc Ca, grey Sn, rhombohedral Bi and H₂ molecules.", "No moments survive from a start with parallel spins.", "The band gap is indirect, from Γ to a point near k = (0, 0.56, 0). At their nearest, the two edges' k-points lie 0.21 Å⁻¹ apart. The least direct gap lies at a point near k = (0, 0.44, 0). Here k is in the reciprocal axes of the conventional cell.", "With spin–orbit coupling it has no gap, as the valence and conduction bands touch."], "on_the_method": {"known_error": "On compounds with a large volume per atom in our tests, it missed measured formation enthalpies by 0.06 eV per atom and volumes by 1.7% on average. Its competing phases and elements may have used any of our builds. Put on one zero, their energies agreed within 0.13 meV per atom in nine of ten, but about one magnetic run in fifty ended in another state."}}, "run_times": {"relaxation_and_ground_state": ["The learned potential PET-MAD, first guess at the structure, which DFT may not use (14 atoms): 12 s on 4 vCPUs (Intel Xeon).", "Our DFT code, r²SCAN+rVV10 single point, 5 runs (14 atoms, 36 k-points): from 8 s to 20 s (spin-polarised) on 4 vCPUs, summing to 74 s.", "Our DFT code, r²SCAN+rVV10 single point (14 atoms, 120 k-points): 9 s on 16 vCPUs (Intel Xeon).", "Our DFT code, r²SCAN+rVV10 relaxation, 2 runs (14 atoms): 10 s (36 k-points, 4 steps) and 13 s (75 k-points, 5 steps) on 16 vCPUs (Intel Xeon).", "Our DFT code, r²SCAN+rVV10 single point with band energies, 4 runs (14 atoms, 75 k-points): from 6 s (bands at 12 k-points) to 21 s (bands at 62 k-points) on 16 vCPUs (Intel Xeon), summing to 41 s.", "Our DFT code, r²SCAN+rVV10+SOC single point with band energies (14 atoms, 36 k-points, bands at 14 k-points): 11 s on 16 vCPUs (Intel Xeon).", "Our DFT code, r²SCAN+rVV10+SOC single point with density of states (14 atoms, 75 k-points, 600-point k-mesh for the density of states): 3.5 min on 16 vCPUs (Intel Xeon).", "Together these used 84 vCPU-minutes."]}}